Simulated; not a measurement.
{"formula": "Cu3AsSe2S2", "space_group": "Fmm2", "property": "relaxed structure and formation energy", "method": {"name": "r²SCAN", "program": "dft", "known_error": "On compounds other than oxides and halides in our tests, it missed measured formation enthalpies by 0.06 eV per atom and volumes by 1.6% on average. Its competing phases and elements may have used one too. Put on one zero, their energies agreed within 0.13 meV per atom in nine of ten, but about one magnetic run in fifty ended in another state."}, "notes": ["A learned potential took the relaxation's first steps, and DFT finished it. No distortion of lower symmetry was looked for, except any that an order of spins or orbitals brings, so the crystal may be unstable against one.", "The hull is built from a list of measured and predicted phases of these elements, in the same method. Most of those were relaxed by a learned potential and then loosely by DFT, which in a few left the potential's cell as it was.", "In our tests the cohesive energies of 22 transition metals missed by 0.4 eV per atom on average, and a compound carries its elements' errors in proportion.", "The states at the Fermi level are averaged over about 0.1 eV.", "A label such as Cu1 counts that element's sites, in the structure's order.", "Our list of phases has no other structure of this formula, so none was compared.", "r²SCAN puts Cu's and Ag's filled d levels too high, so such a compound's gap is typically 0.6 to 1.1 eV too narrow, and can close."], "structure": {"cell": {"a": 7.592, "b": 7.703, "c": 10.787}, "sites": [["Cu", "4a", 0, 0, 0], ["Cu", "8b", 0.25, 0.25, 0.2241], ["As", "4a", 0, 0, 0.4894], ["Se", "8c", 0, 0.245, 0.8598], ["S", "8d", 0.2529, 0, 0.1151]], "relaxed_in": "r²SCAN", "before_relaxation": {"source": "a calculated one from the Open Quantum Materials Database", "space_group": "Fmm2", "cell": {"a": 7.685, "b": 7.755, "c": 10.867}, "sites": [["Cu", "4a", 0, 0, 0], ["Cu", "8b", 0.25, 0.25, 0.227], ["As", "4a", 0, 0, 0.4941], ["Se", "8c", 0, 0.2446, 0.8611], ["S", "8d", 0.2483, 0, 0.1183]]}}, "values": {"formation_energy_eV_per_atom": -0.231, "energy_above_hull_meV_per_atom": 28, "cohesive_energy_eV_per_atom": 3.42, "band_gap_eV": 0.0, "states_at_fermi_level_per_eV_per_atom": 0.15, "unenhanced_sommerfeld_coefficient_mJ_per_K2_per_mol_of_atoms": 0.36, "density_g_per_cm3": 5.13, "volume_Å3_per_atom": 19.72, "magnetic_order": "none", "dimensions_of_bonding": 3, "is_polar": true, "nearest_neighbours_Å": {"Cu–S": 2.26, "As–S": 2.31, "Cu–Se": 2.4}, "neighbours": {"Cu1": "2 S at 2.29 Å and 2 Se at 2.42 Å [CuS₂Se₂ tetrahedron, angles 103 to 114°]", "Cu2": "2 S at 2.26 Å and 2 Se at 2.40 Å [CuS₂Se₂ tetrahedron, angles 105 to 117°]", "As": "2 S at 2.31 Å and 2 Se at 2.41 Å [AsS₂Se₂ tetrahedron]", "Se": "3 Cu (2 at 2.40 and 1 at 2.42 Å) and 1 As at 2.41 Å", "S": "3 Cu (2 at 2.26 and 1 at 2.29 Å) and 1 As at 2.31 Å"}, "shortest_distances_of_other_pairs_Å": {"Cu–Cu": 3.63}, "lowest_mixture_of_other_formulas": [{"formula": "Cu9As4S12", "space_group": "R3", "share_of_atoms": 0.521, "formation_energy_eV_per_atom": -0.323, "structure_is_by_analogy": true}, {"formula": "CuSe", "space_group": "P-3m1", "share_of_atoms": 0.375, "formation_energy_eV_per_atom": -0.203, "structure_is_from": "our own calculations"}, {"formula": "As2Se3", "space_group": "P2_1/c", "share_of_atoms": 0.104, "formation_energy_eV_per_atom": -0.141, "structure_is_from": "the Materials Project"}], "energy_above_that_mixture_meV_per_atom": 28}, "notes_on_the_results": {"notes": ["Through its 2 Se and 2 S, each Cu shares corners with 8 Cu (Cu–S/Se–Cu 105 to 117°) and 4 As. Through its 2 Se and 2 S, As shares corners with 12 Cu.", "The formation energy is relative to fcc Cu, black As (not its usual form), trigonal Se and orthorhombic S₈.", "No lower state came from starting with parallel spins.", "It has no gap, as the valence and conduction bands overlap, by at least 0.42 eV."]}, "run_times": {"relaxation_and_ground_state": ["The learned potential PET-MAD, first guess at the structure, which DFT may not use (8 atoms): 10 s on 4 vCPUs (AMD EPYC).", "r²SCAN single point, 5 runs (8 atoms): from 12 s (75 k-points, spin-polarised) to 33 s (600 k-points) on 4 vCPUs (AMD EPYC), summing to 1.7 min.", "r²SCAN relaxation (8 atoms, 245 k-points, 4 steps): 10 s on 16 vCPUs (AMD EPYC).", "r²SCAN single point with band energies, 2 runs (8 atoms, 288 k-points): 20 s (bands at 251 k-points) and 32 s (bands at 853 k-points) on 16 vCPUs (AMD EPYC).", "r²SCAN single point with band energies, 2 runs (8 atoms, 288 k-points): 15 s (bands at 11 k-points) and 21 s (bands at 18 k-points) on 4 vCPUs (Intel Xeon).", "Together these used 26 vCPU-minutes."]}}